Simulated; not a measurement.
{"formula": "Nb2CoAu", "space_group": "P4/mmm", "property": "plasma frequency and Fermi velocity", "method": {"name": "r²SCAN", "program": "The DFT code and BoltzTraP2 26.3.1", "known_error": "In our tests on 28 metals, its plasma frequencies missed the measured ones by 13% in the median and were mostly too high, most of all in the magnets Fe and FeSn, at 1.7 and 2.6 times the measured."}, "notes": ["BoltzTraP2 interpolated the bands from 2669 irreducible k-points. The sums over the Fermi surface are at 300 K, without spin–orbit coupling. The plasma frequency is Drude's, unscreened. All electrons are taken to have one mean free path λ, which isn't calculated. Correlations that make electrons heavier are left out.", "These are the figures of the magnetic order that is given, and can change much with that order.", "The remaining notes are on the crystal's structure and ground state.", "r²SCAN puts the magnetic metals Cr, Fe and Co too low in energy beside many of their compounds, so one that has been made can seem unstable, most of all where that element is among its competing phases.", "r²SCAN can give a metal moments that are too large, or that the real one lacks, and can choose the wrong order."], "values": {"plasma_frequency_eV": 5.19, "rms_fermi_velocity_1e5_m_per_s": 4.58, "resistivity_times_mean_free_path_1e-16_ohm_m2": 9.37, "lowest_plasma_frequency_eV": 3.97, "highest_plasma_frequency_eV": 5.71, "resistivity_times_mean_free_path_along_best_axis_1e-16_ohm_m2": 7.77, "resistivity_times_mean_free_path_along_worst_axis_1e-16_ohm_m2": 15.9}, "structure": {"cell": {"a": 2.803, "c": 8.059}, "sites": [["Nb", "2g", 0, 0, 0.2206], ["Co", "1c", 0.5, 0.5, 0], ["Au", "1d", 0.5, 0.5, 0.5]], "relaxed_in": "r²SCAN", "starting_structure": "a calculated one from the Alexandria database"}, "ground_state": {"method": "r²SCAN", "program": "dft", "energy_above_hull_meV_per_atom": 27, "magnetic_order": "antiferromagnetic"}, "notes_on_the_results": {"notes": ["The plasma frequency is 5.71 eV in the ab plane and 3.97 along c, with a root mean square of 5.19. On their own k-mesh, these sums have 0.78 states per eV and atom at the Fermi level.", "The resistivity times λ is 7.77 × 10⁻¹⁶ Ω m² in the ab plane and 15.9 along c, with a harmonic mean of 9.37."]}, "run_times": {"this_property": ["r²SCAN single point with band energies, 13 runs (8 atoms, 2,048 k-points, spin-polarised): from 22 s (bands at 65 k-points) to 41 s (bands at 459 k-points) on 16 vCPUs (AMD EPYC), summing to 7.3 min.", "BoltzTraP2, band interpolation and Boltzmann transport, 5 runs (8 atoms, 14 bands): from 12 s (65 irreducible k-points) to 90 s (2,669 irreducible k-points) on 4 vCPUs (AMD EPYC), summing to 2.6 min.", "Together these used 2.1 vCPU-hours."]}}